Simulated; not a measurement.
{"formula": "C12H12Dy2N2O16", "space_group": "P-1", "property": "surface energy and band edges", "of": {"face": "(1 0 0)", "terminations": ["H (out of CH), with H (out of HN) at 0.24 Å, H at 0.53 Å, half a plane of O at 0.62 Å, N (out of HN) at 1.06 Å, C at 1.42 Å, C at 1.64 Å, CHO (out of CH2O) at 2.10 Å and 2 O at 2.37 Å beneath it as cut", "H (out of CH2O), with CH at 0.88 Å, H (out of HN) at 1.09 Å, H at 1.27 Å, H at 1.38 Å, half a plane of O at 1.48 Å, H at 1.74 Å, N (out of HN) at 1.92 Å, C (out of CH) at 2.10 Å and C at 2.27 Å beneath it as cut"]}, "method": {"name": "r²SCAN+rVV10 on a slab, with HSE06 for the band edges that are marked so", "program": "our DFT code", "known_error": "In our tests on ten faces, ionisation energies were on average 0.4 eV off in HSE06 and 0.8 in r²SCAN, and up to 1.1 and 1.7 too low (MgO), and seven faces' affinities 0.3 and 0.4 eV off on average, and up to 0.9 and 1.2; the surface energy is untested."}, "notes": ["The cut isn't flat, but goes round some atoms.", "The cut breaks 1.4 C–C (1.50 Å) and 1.4 N–C (1.45 Å) bonds per nm², besides 5.7 H···O (1.79 to 1.88 Å) hydrogen bonds, for the two new faces together.", "The slab's two sides differ, so its energy and stress are their means, and any pair of numbers is in the order of the terminations.", "The band edges leave out the 4f levels of Dy, which may really lie in the gap and set the ionisation energy or the affinity.", "The slab is bare and stoichiometric. A learned potential (PET-OMat) chose its cut and starting positions, from which r²SCAN+rVV10 relaxed it, with its middle held. A reconstruction may have been missed.", "The remaining notes are on the crystal's structure and ground state.", "Dy is calculated as trivalent, with its 4f electrons held in the core, so their moment and levels are left out. Its PAW file is pslibrary's, regenerated with an added f projector that was set by agreement with VASP.", "The gap in r²SCAN+rVV10 is usually too narrow, but the 4f levels that are left out, above all Pr's and Tb's, can really lie inside a wide gap, and make the real one narrower still."], "caution": "Some of these results are doubtful; see the notes after them.", "values": {"mean_surface_energy_J_per_m2": 0.44, "ionisation_energy_eV": [5.91, 5.72], "electron_affinity_eV": [2.24, 2.06], "ionisation_energy_hse06_eV": [6.61, 6.42], "electron_affinity_hse06_eV": [1.74, 1.55], "mean_tensile_surface_stress_averaged_over_directions_N_per_m": 0.0, "outer_atoms_move_out_from_slab_middle_A": [{"H": -0.28}, {"H": -0.12}]}, "structure": {"cell": {"a": 6.619, "b": 7.749, "c": 9.122, "alpha": 95.53, "beta": 112.1, "gamma": 94.25}, "sites": [["N", "2i", 0.0673, 0.3758, 0.4104], ["H", "2i", 0.0204, 0.8246, 0.7814], ["H", "2i", 0.0384, 0.7774, 0.4503], ["H", "2i", 0.068, 0.435, 0.908], ["H", "2i", 0.1071, 0.239, 0.8874], ["H", "2i", 0.2391, 0.2944, 0.272], ["H", "2i", 0.2473, 0.7375, 0.6281], ["Dy", "2i", 0.379, 0.7655, 0.2153], ["C", "2i", 0.0971, 0.6778, 0.5283], ["C", "2i", 0.1253, 0.2372, 0.32], ["C", "2i", 0.1621, 0.5387, 0.4347], ["C", "2i", 0.2363, 0.0996, 0.4208], ["C", "2i", 0.3897, 0.0372, 0.9832], ["C", "2i", 0.417, 0.5304, 0.9244], ["O", "2i", -0.0048, 0.6833, 0.0951], ["O", "2i", 0.2404, 0.956, 0.3475], ["O", "2i", 0.3023, 0.5818, 0.38], ["O", "2i", 0.2804, 0.9918, 0.0614], ["O", "2i", 0.2824, 0.6263, 0.9461], ["O", "2i", 0.3148, 0.1363, 0.5702], ["O", "2i", 0.3378, 0.139, 0.8788], ["O", "2i", 0.4257, 0.4771, 0.7936]], "relaxed_in": "r²SCAN+rVV10", "starting_structure": "a measured one from the Crystallography Open Database", "slab": {"atoms": 132, "thickness_A": 18.3, "surface_cell": {"a": 7.75, "b": 9.12, "gamma": 95.5}}}, "ground_state": {"method": "r²SCAN+rVV10", "program": "our DFT code", "energy_above_hull_meV_per_atom": 122, "magnetic_order_without_4f_moments": "none"}, "notes_on_the_results": {"notes": ["Relaxing moves H atoms by up to 1.7 Å, so the values are of a face that has rearranged, and may no longer end as it was cut."]}, "run_times": {"this_property": ["The learned potential PET-OMat, first guess at the structure, which DFT may not use (44 atoms): 22 s on 4 vCPUs (Intel Xeon).", "The learned potential PET-OMat, screening and relaxations of candidate slabs, 4 runs: from 5.2 min (at most 128 atoms, 1 face) to 20 min (at most 200 atoms, 9 faces) on 16 vCPUs, summing to 43 min.", "Our DFT code, r²SCAN+rVV10 relaxation in a fixed cell, 6 runs (6 k-points, cell with vacuum): from 80 s (88 atoms, 11 steps) to 3.3 min (132 atoms, 9 steps) on 16 vCPUs (Intel Xeon), summing to 15 min.", "Our DFT code, r²SCAN+rVV10 single point, 13 runs: from 17 s (44 atoms, 36 k-points) to 2.2 min (132 atoms, 9 k-points, cell with vacuum) on 16 vCPUs, summing to 11 min.", "Our DFT code, r²SCAN+rVV10 single point with band energies, 5 runs: from 7 s (44 atoms, 12 k-points, bands at 1 k-point) to 5.0 min (220 atoms, 6 k-points, bands at 17 k-points, cell with vacuum) on 16 vCPUs, summing to 7.6 min.", "Our DFT code, HSE06 single point with band energies (44 atoms, 12 k-points, bands at 2 k-points): 3.1 min on 16 vCPUs (Intel Xeon).", "Our DFT code, HSE06 single point (132 atoms, 2 k-points, cell with vacuum): 46 min on 32 vCPUs (Intel Xeon).", "Our DFT code, HSE06 single point, 2 runs (88 atoms, 4 k-points, cell with vacuum): 33 min to 1.9 h each on 16 vCPUs (Intel Xeon).", "Together these used 85 vCPU-hours.", "These runs were for 3 cuts of its faces together."]}}